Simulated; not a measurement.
{"formula": "La2Co2Te", "space_group": "P6_3/mmc", "property": "optical response and colour of a metal", "method": {"name": "r²SCAN", "program": "dft", "known_error": "In our tests on 21 metals, its reflectance near 633 nm missed the measured one by 4 percentage points in the median, but by 19 to 28 in copper, TiN and AuAl₂, and in an earlier test by 38 in VN."}, "notes": ["The spectrum is that of independent particles, without local fields or spin–orbit coupling. The free electrons' damping isn't calculated, but taken as 0.1 eV. The transitions between bands are smeared by 0.1 eV, and their lifetimes, which would smooth peaks and dips, are left out.", "A reflectance is a flat surface's at normal incidence, and the colour is that of its mirror reflection in daylight. They and ε are means over polarisations. The film is free-standing and has that mean ε, and the sunlight is AM1.5G. The sphere is far smaller than the wavelength, and a value for a range is a mean over photon energy.", "These are the figures of the magnetic order that is given, and can change much with that order. The plasma energy and colour can be far off if the moments are false. r²SCAN misplaces the f levels of La, so the transitions from or to them are unreliable.", "The lowest plasmon is taken as the first energy at which ε₁ rises through zero with an ε₂ under 2, or under 5 if that zero is sharp. The strongest peak of energy loss can lie far higher. Over 8 eV ε₁ often grazes zero, so the plasmon can be many eV wide, and another zero could have counted. Its energy hasn't been tested against measurement.", "The remaining notes are on the crystal's structure and ground state.", "r²SCAN can give a metal moments that are too large, or that the real one lacks, and can choose the wrong order."], "caution": "The crystal's structure or ground state is in some doubt; see the notes after the results.", "structure": {"cell": {"a": 4.153, "c": 17.191}, "sites": [["La", "4e", 0, 0, 0.1164], ["Co", "4f", "1/3", "2/3", 0.5043], ["Te", "2c", "1/3", "2/3", 0.25]], "relaxed_in": "r²SCAN", "starting_structure": "a calculated one, made by putting other elements into a structure from the Materials Project or the Crystallography Open Database and relaxing it with the learned potential PET-OMat"}, "values": {"unscreened_plasma_energy_of_free_electrons_eV": 2.08, "least_unscreened_plasma_energy_over_polarisations_eV": 1.23, "polarisation_of_plasmon_and_onset": "across c", "lowest_plasmon_eV": 12.79, "interband_onset_eV": null, "reflectance_percent": {"450 nm": 43, "550 nm": 44, "633 nm": 44, "650 nm": 44}, "permittivity_at_633_nm": {"ε1": 8.0, "ε2": 15}, "interband_ε2": {"0.5 eV": 12, "0.75 eV": 7.3, "1 eV": 9.3, "1.25 eV": 13, "1.5 eV": 16, "2 eV": 15, "3 eV": 14, "5 eV": 7.7}, "colour_CIELAB": {"L*": 72, "a*": 1, "b*": 1, "C*": 1}, "sunlight_absorbed_by_an_opaque_piece_percent": 57, "daylight_through_a_10_nm_film_percent": 31, "width_of_hyperbolic_range_eV": 0.26, "absorption_of_a_small_sphere_in_water_um2_per_um3": {"400 to 700 nm": 13, "700 to 1350 nm": 4.4}, "mean_interband_ε2_from_800_to_2500_nm": 11}, "ground_state": {"method": "r²SCAN", "program": "dft", "energy_above_hull_meV_per_atom": 60, "magnetic_order": "ferromagnetic", "kind_of_order_is_decided_in_this_method": false}, "notes_on_the_results": {"notes": ["The free electrons' plasma energy is 2.08 eV (2.4 across c and 1.2 along c). The plasmon is given for light polarised across c, where the crystal conducts best. That polarisation's ε₁ first rises through zero at 0.74 eV, but with an ε₂ of 5.9 that is too damped to count as a plasmon. The lowest zero that is sharp, or has little loss, is the plasmon at 12.79 eV.", "Up to 8 eV, the mean ε₂ of the transitions between bands has a local peak of 16 at 1.4 eV. For light polarised across c, the ε₂ of the transitions between bands is already over 1 at 0.3 eV, the lowest energy that is looked at, so no onset is given. A clear window, in which it stays under 1 just above the plasmon, is looked for only where the plasmon lies under 5 eV.", "At 633 nm, depending on the polarisation, it reflects 47% across c and 38% along c, a contrast of 9 points.", "Between 0.5 and 5 eV, a small sphere of it in water absorbs with its most prominent peak at 0.71 eV, where its cross-section for each volume is 8.4 μm² per μm³ and ε is −2.3 + 6.2i for the polarisation that absorbs most. By 5 eV that cross-section has risen further, to 57. The sphere's plasmon needs ε₁ near −3.5 and a small ε₂.", "From 0.39 eV to 0.65 eV the crystal is hyperbolic: ε₁ is negative for one polarisation and positive for another, and in both larger in size than ε₂. The loss matters least at 0.52 eV, where ε is −25 + 15i across c and 17 + 9.7i along c. Its lower end is set by the positive ε₁, and just beyond it ε is 11 + 11i along c. Its upper end is set by the negative ε₁, and just beyond it ε is −6.7 + 7.3i across c.", "The remaining notes are on the crystal's structure and ground state.", "The magnetic order is undecided, since the lowest states are too close to rank with confidence."]}, "run_times": {"this_property": ["r²SCAN single point with independent-particle optics (10 atoms, 432 k-points, 214 bands, k·p interpolation between the k-points, spin-polarised): 97 s on 16 vCPUs (AMD EPYC)."]}}